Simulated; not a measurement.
{"formula": "La3Ag2Al", "space_group": "P4/mmm", "property": "relaxed structure and formation energy", "method": {"name": "r²SCAN", "program": "dft", "known_error": "On alloys and other crystals with few anions or none in our tests, it missed measured formation enthalpies by 0.05 eV per atom and volumes by 1.5% on average. Its competing phases and elements may have used any of our builds. Put on one zero, their energies agreed within 0.13 meV per atom in nine of ten, but about one magnetic run in fifty ended in another state."}, "notes": ["A learned potential took the relaxation's first steps, and DFT finished it. No distortion of lower symmetry was looked for, except any that an order of spins or orbitals brings, so the crystal may be unstable against one.", "The hull is built from a list of measured and predicted phases of these elements, in the same method. Most of those were relaxed by a learned potential and then loosely by DFT, which in a few left the potential's cell as it was.", "In our tests the cohesive energies of 22 transition metals missed by 0.4 eV per atom on average, and a compound carries its elements' errors in proportion.", "The states at the Fermi level are averaged over about 0.1 eV.", "A label such as La1 counts that element's sites, in the structure's order.", "The formation energy is relative to double hcp La, fcc Ag and fcc Al.", "Our list of phases has no other structure of this formula, so none was compared."], "structure": {"cell": {"a": 3.792, "c": 11.572}, "sites": [["La", "1a", 0, 0, 0], ["La", "2g", 0, 0, 0.3348], ["Ag", "2h", 0.5, 0.5, 0.1666], ["Al", "1d", 0.5, 0.5, 0.5]], "relaxed_in": "r²SCAN", "before_relaxation": {"source": "a calculated one from the Alexandria database", "space_group": "P4/mmm", "cell": {"a": 3.804, "c": 11.524}, "sites": [["La", "1a", 0, 0, 0], ["La", "2g", 0, 0, 0.3381], ["Ag", "2h", 0.5, 0.5, 0.1698], ["Al", "1d", 0.5, 0.5, 0.5]]}}, "values": {"formation_energy_eV_per_atom": -0.308, "energy_above_hull_meV_per_atom": 26, "cohesive_energy_eV_per_atom": 3.83, "band_gap_eV": 0.0, "states_at_fermi_level_per_eV_per_atom": 0.86, "unenhanced_sommerfeld_coefficient_mJ_per_K2_per_mol_of_atoms": 2.03, "density_g_per_cm3": 6.58, "volume_Å3_per_atom": 27.74, "magnetic_order": "none", "list_of_orders": [{"order": "parallel spins", "energy_meV_per_magnetic_atom": 0}, {"order": "no moments", "energy_meV_per_magnetic_atom": 1.2}], "dimensions_of_bonding": 3, "is_polar": false, "nearest_neighbours_Å": {"La–Al": 3.29, "La–Ag": 3.3}, "neighbours": {"La1": "8 Ag at 3.30 Å and 6 La (4 at 3.79 and 2 at 3.87 Å)", "La2": "4 Al at 3.29 Å, 4 Ag at 3.31 Å and 6 La (4 at 3.79, 1 at 3.82 and 1 at 3.87 Å)", "Ag": "8 La (4 at 3.30 and 4 at 3.31 Å) and 5 Ag (4 at 3.79 and 1 at 3.86 Å)", "Al": "8 La at 3.29 Å [cube]"}, "shortest_distances_of_other_pairs_Å": {"Al–Al": 3.79, "Ag–Al": 3.86}, "lowest_mixture_of_other_formulas": [{"formula": "LaAg", "space_group": "Pnma", "share_of_atoms": 0.667, "formation_energy_eV_per_atom": -0.268, "structure_is_by_analogy": true}, {"formula": "LaAl", "space_group": "Cmcm", "share_of_atoms": 0.333, "formation_energy_eV_per_atom": -0.466, "structure_is_from": "the Materials Project"}], "energy_above_that_mixture_meV_per_atom": 26}, "notes_on_the_results": {"notes": ["The relaxed crystal is itself among the listed phases, one from Alexandria.", "This is the lowest state found from five collinear starts. The list's distances and energies, per magnetic atom, are from rougher runs with fewer k-points, on the structure relaxed from parallel spins. With the two compared states relaxed and with the full k-points, this state lies 0.9 meV per magnetic atom below parallel spins. The atoms that count as magnetic here are 1/3 of the La."]}, "run_times": {"relaxation_and_ground_state": ["The learned potential PET-MAD, first guess at the structure, which DFT may not use (6 atoms): 18 s on 4 vCPUs (AMD EPYC).", "r²SCAN single point, 12 runs: from 9 s (6 atoms, 243 k-points, light settings) to 40 s (12 atoms, 98 k-points, spin-polarised, light settings) on 4 vCPUs (AMD EPYC), summing to 3.6 min.", "r²SCAN single point (12 atoms, 128 k-points, spin-polarised, light settings): 18 s on 16 vCPUs (AMD EPYC).", "r²SCAN relaxation, 2 runs (6 atoms): 9 s (486 k-points, 4 steps) and 17 s (256 k-points, spin-polarised, 6 steps) on 16 vCPUs (AMD EPYC).", "r²SCAN single point with band energies (6 atoms, 256 k-points, bands at 126 k-points): 13 s on 4 vCPUs (AMD EPYC).", "Together these used 28 vCPU-minutes."]}}